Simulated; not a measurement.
{"formula": "La3Ag4Si2", "space_group": "C2/m", "property": "optical response and colour of a metal", "method": {"name": "r²SCAN", "program": "dft", "known_error": "In our tests on 21 metals, its reflectance near 633 nm missed the measured one by 4 percentage points in the median, but by 19 to 28 in copper, TiN and AuAl₂, and in an earlier test by 38 in VN."}, "notes": ["The spectrum is that of independent particles, without local fields or spin–orbit coupling. The free electrons' damping isn't calculated, but taken as 0.1 eV. The transitions between bands are smeared by 0.1 eV, and their lifetimes, which would smooth peaks and dips, are left out.", "A reflectance is a flat surface's at normal incidence, and the colour is that of its mirror reflection in daylight. They and ε are means over polarisations. The film is free-standing and has that mean ε, and the sunlight is AM1.5G. The sphere is far smaller than the wavelength, and a value for a range is a mean over photon energy.", "r²SCAN puts the filled d bands of Ag too high, so any transitions from them begin too low, in a true metal by some tenths of an eV. r²SCAN misplaces the f levels of La, so the transitions from or to them are unreliable.", "The lowest plasmon is taken as the first energy at which ε₁ rises through zero with an ε₂ under 2, or under 5 if that zero is sharp. The strongest peak of energy loss can lie far higher. Over 8 eV ε₁ often grazes zero, so the plasmon can be many eV wide, and another zero could have counted. Its energy hasn't been tested against measurement."], "structure": {"cell": {"a": 11.333, "b": 4.515, "c": 8.986, "beta": 109}, "sites": [["La", "2a", 0, 0, 0], ["La", "4i", 0.332, 0, 0.3411], ["Ag", "4i", 0.0546, 0, 0.3818], ["Ag", "4i", 0.2853, 0, 0.9375], ["Si", "4i", 0.3937, 0, 0.7226]], "relaxed_in": "r²SCAN", "starting_structure": "a calculated one from the Alexandria database"}, "values": {"unscreened_plasma_energy_of_free_electrons_eV": 2.59, "least_unscreened_plasma_energy_over_polarisations_eV": 1.86, "polarisation_of_plasmon_and_onset": "in the direction in which the crystal conducts best", "lowest_plasmon_eV": 11.99, "interband_onset_eV": null, "reflectance_percent": {"450 nm": 46, "550 nm": 47, "633 nm": 52, "650 nm": 53}, "permittivity_at_633_nm": {"ε1": -2.0, "ε2": 15}, "interband_ε2": {"0.5 eV": 30, "0.75 eV": 25, "1 eV": 30, "1.25 eV": 29, "1.5 eV": 25, "2 eV": 15, "3 eV": 8.1, "5 eV": 8.3}, "plasmonic_quality_−ε1/ε2_at_633_nm": 0.13, "colour_CIELAB": {"L*": 75, "a*": 2, "b*": 3, "C*": 4}, "sunlight_absorbed_by_an_opaque_piece_percent": 48, "daylight_through_a_10_nm_film_percent": 33, "width_of_hyperbolic_range_eV": 0.0, "absorption_of_a_small_sphere_in_water_um2_per_um3": {"400 to 700 nm": 22, "700 to 1350 nm": 5.3}, "mean_interband_ε2_from_800_to_2500_nm": 28}, "ground_state": {"method": "r²SCAN", "program": "dft", "energy_above_hull_meV_per_atom": 29, "magnetic_order": "none"}, "notes_on_the_results": {"notes": ["The free electrons' plasma energy is 2.59 eV (2.9 at 34° from c, 2.9 along b and 1.9 at 53° from a). The plasmon is given for light polarised in the direction in which the crystal conducts best. That polarisation's ε₁ first rises through zero at 0.81 eV, but with an ε₂ of 24 that is too damped to count as a plasmon. The lowest zero that is sharp, or has little loss, is the plasmon at 11.99 eV.", "Up to 8 eV, the mean ε₂ of the transitions between bands has local peaks of 31 at 1.1 eV and 9.0 at 4.2 eV. For light polarised in the direction in which the crystal conducts best, the ε₂ of the transitions between bands is already over 1 at 0.3 eV, the lowest energy that is looked at, so no onset is given. A clear window, in which it stays under 1 just above the plasmon, is looked for only where the plasmon lies under 5 eV.", "At 633 nm, by axis, ε is −3.8 + 14i at 51° from a, −2.6 + 16i along b and 0.27 + 15i at 32° from c. Depending on the polarisation, the reflectance runs from 48 to 54%, a contrast of 6 points.", "The absorption of a small sphere of it in water has no strong, clear peak between 0.5 and 5 eV, but rises to 57 μm² per μm³ by 5 eV. The sphere's plasmon needs ε₁ near −3.5 and a small ε₂.", "From 2.16 eV to 3.49 eV, ε₁ is negative for one polarisation and positive for another, and that is the widest of several such stretches. But to count as hyperbolic it has to be larger in size than ε₂ in both, and no such range is 0.05 eV wide. Within that stretch it comes nearest at 3.10 eV, where ε is −1.4 + 8.0i along b and 1.5 + 8.1i at 49° from a."]}, "run_times": {"this_property": ["r²SCAN single point with independent-particle optics (9 atoms, 288 k-points, 144-point k-mesh for the optics, 156 bands, k·p interpolation between the k-points): 3.8 min on 4 vCPUs (Intel Xeon)."]}}